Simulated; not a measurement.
{"formula": "Ce4O4S3", "space_group": "Pbam", "property": "Bader charges", "method": {"name": "r²SCAN, with Bader's analysis of the density", "program": "our DFT code", "known_error": "In our tests on over 100 crystals, our DFT code's and VASP's mean charges of an element differed by 0.01 e in the median, and by about 0.3 e at most, in perchlorates, where our DFT code's match a calculation with all the electrons."}, "notes": ["Sites are numbered by element in the order of the structure's list, and are given only where an element's atoms differ by 0.05 e or more.", "A Bader charge is not an oxidation state: in a salt it's usually smaller, and in an alloy it also counts how the atoms share the space.", "Our own script averages the atoms' charges, and gives any maximum of the density on a bond between two like atoms of a non-metal or metalloid to those atoms.", "Electrons between the atoms, as in an electride, count as an atom's unless the density has a maximum there.", "The remaining notes are on the crystal's structure and ground state.", "r²SCAN leaves the 4f electron of trivalent Ce at the Fermi level, which can make an insulator a metal. A partly filled 4f shell has several states in r²SCAN, and a calculation can end in one that is up to 0.1 eV per atom above the lowest.", "Without a U, r²SCAN can turn an insulating oxide or halide with moments into a metal.", "r²SCAN can give a metal moments that are too large, or that the real one lacks, and can choose the wrong order."], "caution": "The crystal's structure or ground state is in some doubt; see the notes after the results.", "structure": {"cell": {"a": 6.852, "b": 14.755, "c": 3.953}, "sites": [["Ce", "4g", 0.2084, 0.3418, 0], ["Ce", "4h", 0.2171, 0.5773, 0.5], ["O", "4g", 0.1188, 0.6221, 0], ["O", "4h", 0.1397, 0.4289, 0.5], ["S", "2a", 0, 0, 0], ["S", "4h", 0.0058, 0.2201, 0.5]], "relaxed_in": "r²SCAN", "starting_structure": "a measured one from the Crystallography Open Database"}, "values": {"mean_charges_e": {"Ce": 2.16, "O": -1.24, "S": -1.22}, "charges_of_unlike_sites_e": {"Ce1": 2.1, "Ce2": 2.22}, "mean_basin_volumes_Å3": {"Ce": 17.3, "O": 13.0, "S": 26.2}}, "ground_state": {"method": "r²SCAN", "program": "our DFT code", "energy_above_hull_meV_per_atom": 0, "magnetic_order": "ferrimagnetic", "kind_of_order_is_decided_in_this_method": false}, "notes_on_the_results": {"notes": ["The remaining notes are on the crystal's structure and ground state.", "The magnetic order is undecided, since the lowest states are too close to rank with confidence."]}, "run_times": {"this_property": ["Our DFT code, r²SCAN single point with Bader charges (22 atoms, 288 k-points, spin-polarised): 45 min on 16 vCPUs (AMD EPYC)."]}}